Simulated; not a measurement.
{"formula": "MgZn7O8", "space_group": "P3m1", "property": "point defect", "of": {"defect": "Al on Mg's site"}, "method": {"name": "r²SCAN supercell at one k-point, searched from several starting structures in PBEsol, corrected for its size, and set against HSE06's band edges", "program": "VASP 6.6.1, with our DFT code for the band edges and the permittivity, and pydefect 0.10.1 for the correction", "known_error": "Twenty donors' levels were 0.15 eV from measured ones on average, but the seven deeper than 0.1 eV were 0.4 off and the worst 1.4; formation energies were 0.5 eV off for Schottky and Frenkel pairs, nearly all in halides, and a like calculation of neutral oxygen vacancies was 0.8 eV off."}, "notes": ["Charges from +1 to −1 were calculated, in a supercell of 96 atoms whose images lie 10.4 Å apart. There, at one mean-value k-point, away from Γ, VASP relaxed seven defect structures with PBEsol, and then, with r²SCAN, the best at each charge that the defect held. A relaxation stops, often at its first step in the second functional, once it is predicted to gain under 4 meV more in the first or 8 meV in the second, and that gain is counted. One that runs out of steps may have up to 50 meV left. The size correction (after Kumagai and Oba) uses a static permittivity of 8.2 to 9.1 by axis.", "The remaining notes are on the crystal's structure and ground state.", "The gap of an oxide of Zn, Cd, In or tetravalent Sn in r²SCAN is often half the real one."], "caution": "Some of these results are doubtful; see the notes after them.", "values": {"host_band_gap_eV": 2.82, "stable_charges": [1, 0], "transition_levels": [{"charges": "+1/0", "above_valence_band_eV": 2.77, "below_conduction_band_eV": 0.04, "kind": "shallow donor"}], "formation_energy_with_fermi_level_at_valence_band_top_eV": {"+1": -2.51, "0": 0.26}, "formation_energy_with_fermi_level_in_mid_gap_eV": -1.1, "growth_for_these_energies": {"favours_the_defect": "most", "chemical_potentials_from_elements_at_0_K_eV": {"Al": -3.59, "Mg": -2.67}, "in_equilibrium_with": ["the phases into which the crystal would decompose, in its place", "elemental Zn", "solid ZnO from the Materials Project", "solid ZnAl₂O₄ from the Materials Project"]}}, "structure": {"cell": {"a": 6.478, "c": 5.199}, "sites": [["Mg", "1a", 0, 0, 0], ["Zn", "1b", "1/3", "2/3", 0.4987], ["Zn", "3d", 0.5007, 0.4993, 0.998], ["Zn", "3d", 0.8332, 0.1668, 0.5005], ["O", "1a", 0, 0, 0.3792], ["O", "1b", "1/3", "2/3", 0.8799], ["O", "3d", 0.5001, 0.4999, 0.3796], ["O", "3d", 0.8342, 0.1658, 0.8809]], "relaxed_in": "r²SCAN", "starting_structure": "a calculated one from the Materials Project"}, "ground_state": {"method": "r²SCAN", "program": "our DFT code", "energy_above_hull_meV_per_atom": 12, "magnetic_order": "none"}, "notes_on_the_results": {"notes": ["Aligned by the mean electrostatic potential, HSE06's valence-band top lies 0.92 eV below r²SCAN's, and its conduction-band bottom 0.36 eV above r²SCAN's, whose gap is 1.54 eV with the supercell's settings. Unless it is said below, a deep level stays put while those edges move, so its depth changes by that edge's shift.", "The level (+1/0) is shallow: no deeper state of its electron was found by a search that began in PBEsol, and a hydrogen-like model with a calculated band mass of 0.23 free-electron masses binds it by roughly 0.044 eV.", "At a charge of +1, it has 4 O at 1.79 Å, where Mg had 4 O at 1.96 Å.", "These energies put the crystal 12 meV per atom above its competing phases of other formulas, which is within the functional's error, so it is taken as level with them, which narrows the chemical potentials' range or fixes them.", "At a charge of −1 the extra electrons spread widely from each of the search's usual starting structures that settled in PBEsol, whose conduction band lies too low. So three distorted starting structures were relaxed again at a k-point where that band lies 1.13 eV higher. None gave a settled structure with those electrons localised in the gap. A DX centre isn't ruled out.", "O₂ is taken as no richer than at 1000 K and 1 bar, and all else is at 0 K. With the Fermi level less than 2.51 eV above the valence-band top its energy is below zero, so it would form until it had pushed the Fermi level back.", "Only the nearest neighbours are listed, so longer bonds may be left out. HSE06 often makes so wide a gap too narrow, by a few tenths of an eV or, in the widest, by over 2 eV, so levels may lie further from one edge or both than is given, and one just inside the true gap may be missed. The edges' error also passes into the formation energies of charged states, and of those with a shallow or localised carrier."]}, "run_times": {"this_property": ["Our DFT code, r²SCAN single point (16 atoms, 60 k-points): 10 s on 4 vCPUs (Intel Xeon 6975P-C).", "Our DFT code, HSE06 single point (16 atoms, 60 k-points): 25 s on 16 vCPUs (AMD EPYC).", "Our DFT code, r²SCAN single point with band energies (16 atoms, 150 k-points, bands at 4 k-points): 10 s on 4 vCPUs (AMD EPYC).", "Our DFT code, r²SCAN DFPT Γ-point phonons, permittivity and Born charges with their ground state (16 atoms, 150 k-points, further k-points of its own for the field's response): 1.8 min on 16 vCPUs (Intel Xeon).", "pydefect, finite-size charge corrections, 6 runs: 2 to 3 s each on 4 vCPUs (AMD EPYC), summing to 16 s.", "Its runs, timed or not, include those on the perfect crystal, and any on an element, but not those behind its hull of competing phases."]}}